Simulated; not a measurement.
{"formula": "Hf2(CN2)N2", "space_group": "P-3m1", "property": "surface energy and band edges", "of": {"face": "(0 1 -1 1)", "termination": "N, with N at 0.34 Å and Hf2C at 0.78 Å beneath it as cut"}, "method": {"name": "r²SCAN on a slab, with HSE06 for the band edges that are marked so", "program": "dft", "known_error": "In our tests on ten faces, ionisation energies were on average 0.4 eV off in HSE06 and 0.8 in r²SCAN, and up to 1.1 and 1.7 too low (MgO), and seven faces' affinities 0.3 and 0.4 eV off on average, and up to 0.9 and 1.2; the surface energy is untested."}, "notes": ["The cut breaks 13.2 Hf–N (2.08 to 2.51 Å) and 3.3 Hf–Hf (3.33 Å) bonds per nm², for the two new faces together.", "The slab is bare and stoichiometric. A learned potential (PET-OMat) chose its cut and starting positions, from which r²SCAN relaxed it, with its middle held. A reconstruction may have been missed.", "The values leave out spin–orbit coupling.", "The remaining notes are on the crystal's structure and ground state.", "The gap in r²SCAN is typically 20 to 30% too narrow, by our tests."], "caution": "Some of these results are doubtful; see the notes after them.", "values": {"surface_energy_J_per_m2": 1.06, "ionisation_energy_eV": 5.79, "electron_affinity_eV": 2.98, "ionisation_energy_hse06_eV": 6.23, "electron_affinity_hse06_eV": 2.68, "gap_at_face_eV": 2.8, "tensile_surface_stress_averaged_over_directions_N_per_m": 3.1, "outer_atoms_move_out_from_slab_middle_A": {"N": 0.03}}, "structure": {"cell": {"a": 3.515, "c": 8.04}, "sites": [["Hf", "2d", "1/3", "2/3", 0.3358], ["C", "1a", 0, 0, 0], ["N", "2c", 0, 0, 0.1524], ["N", "2d", "1/3", "2/3", 0.6057]], "relaxed_in": "r²SCAN", "starting_structure": "a calculated one, made by putting other elements into a structure from the Materials Project or the Crystallography Open Database and relaxing it with the learned potential PET-OMat", "slab": {"atoms": 42, "thickness_A": 17.1, "surface_cell": {"a": 3.51, "b": 8.77, "gamma": 101.6}}}, "ground_state": {"method": "r²SCAN", "program": "dft", "energy_above_hull_meV_per_atom": 0, "magnetic_order": "none"}, "notes_on_the_results": {"notes": ["The surface stress isn't converged with thickness: a thinner slab gives 2.5 N/m."]}, "run_times": {"this_property": ["The learned potential PET-OMat, first guess at the structure, which DFT may not use (7 atoms): 12 s on 4 vCPUs (AMD EPYC).", "The learned potential PET-OMat, screening and relaxations of candidate slabs, 3 runs (at most 128 atoms): from 33 s (1 face) to 11 min (13 faces) on 16 vCPUs (AMD EPYC), summing to 14 min.", "r²SCAN relaxation in a fixed cell, 4 runs (cell with vacuum, 8 steps): from 11 s (28 atoms, 10 k-points) to 55 s (84 atoms, 6 k-points) on 16 vCPUs (AMD EPYC), summing to 2.1 min.", "r²SCAN relaxation in a fixed cell, 2 runs (25 k-points, cell with vacuum): 8 s (21 atoms, 2 steps) and 11 s (14 atoms, 5 steps) on 4 vCPUs (AMD EPYC).", "r²SCAN single point, 9 runs: from 5 s (7 atoms, 108 k-points) to 47 s (56 atoms, 4 k-points, cell with vacuum) on 4 vCPUs (AMD EPYC), summing to 2.3 min.", "r²SCAN single point, 3 runs (cell with vacuum): from 19 s (42 atoms, 18 k-points) to 25 s (84 atoms, 9 k-points) on 16 vCPUs (AMD EPYC), summing to 63 s.", "r²SCAN single point with band energies, 2 runs (cell with vacuum): 38 s (42 atoms, 18 k-points, bands at 38 k-points) and 91 s (84 atoms, 9 k-points, bands at 16 k-points) on 16 vCPUs (AMD EPYC).", "r²SCAN single point with band energies, 3 runs: from 5 s (7 atoms, 72 k-points, bands at 1 k-point) to 19 s (21 atoms, 36 k-points, bands at 19 k-points, cell with vacuum) on 4 vCPUs (AMD EPYC), summing to 30 s.", "HSE06 single point with band energies (7 atoms, 144 k-points, bands at 1 k-point): 11 s on 16 vCPUs (AMD EPYC).", "HSE06 single point, 3 runs (cell with vacuum): from 18 s (14 atoms, 16 k-points) to 15 min (56 atoms, 4 k-points) on 16 vCPUs (AMD EPYC), summing to 20 min.", "Together these used 11 vCPU-hours.", "These runs were for 3 cuts of its faces together."]}}